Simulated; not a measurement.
{"formula": "V7S8", "space_group": "P-1", "property": "surface energy and work function", "of": {"face": "(1 1 0)", "terminations": ["half a plane of V, with 2 S at 1.10 Å, V at 1.31 Å, VS2 at 1.49 Å and 2 V at 2.64 Å beneath it as cut", "half a plane of V, with 2 S at 1.13 Å, V at 1.35 Å, VS2 at 1.53 Å and 2 V at 2.69 Å beneath it as cut"]}, "method": {"name": "r²SCAN on a slab", "program": "dft", "known_error": "In our r²SCAN tests on four faces of Fe and Ni, work functions were 0.25 to 1.0 eV too low, and Fe's mean surface energy matched measurement; other magnets' are untested."}, "notes": ["The slab was started in the crystal's magnetic order, and no other was tried at the face.", "The surface stress is rough: in our test on one face of a metal, it went from 0.8 to 1.9 N/m with the mesh and the thickness.", "The moments are sizes, for each element's outermost atoms, however deep those lie. Each is within a sphere whose radius is about 0.4 of its atom's shortest bond, so a change in that bond at the face changes the value by that alone.", "The cut leaves half of one plane on each side, and a face that ends in a whole plane can have very different values.", "The cut breaks 15.3 V–S (2.44 to 2.58 Å) and 2.2 V–V (2.85 to 2.89 Å) bonds per nm², for the two new faces together.", "The slab's two sides differ, so its energy and stress are their means, and any pair of numbers is in the order of the terminations.", "The slab is bare and stoichiometric. A learned potential (PET-OMat) chose its cut and starting positions, from which r²SCAN relaxed it, with its middle held. A reconstruction may have been missed, and no other thickness was tried.", "The remaining notes are on the crystal's structure and ground state.", "A non-collinear magnetic order, of which none was calculated, may be lower.", "r²SCAN can give a metal moments that are too large, or that the real one lacks, and can choose the wrong order.", "r²SCAN's large moments on V made several metals' volumes over 5% too large in our tests."], "caution": "The crystal's structure or ground state is in some doubt; see the notes after the results.", "structure": {"cell": {"a": 6.925, "b": 7.015, "c": 6.731, "alpha": 58.68, "beta": 75.11, "gamma": 60.7}, "sites": [["V", "1a", 0, 0, 0], ["V", "1c", 0, 0.5, 0], ["V", "1d", 0.5, 0, 0], ["V", "2i", -0.0053, 0.7317, 0.498], ["V", "2i", 0.4914, 0.259, 0.4848], ["S", "2i", 0.1669, 0.0392, 0.2588], ["S", "2i", 0.1694, 0.549, 0.2385], ["S", "2i", 0.334, 0.9603, 0.7484], ["S", "2i", 0.3326, 0.4561, 0.7438]], "relaxed_in": "r²SCAN", "starting_structure": "a calculated one from the Alexandria database", "slab": {"atoms": 90, "thickness_A": 16.0, "surface_cell": {"a": 6.73, "b": 14.09, "gamma": 105.4}}}, "values": {"mean_surface_energy_J_per_m2": 0.91, "work_function_eV": [4.14, 4.21], "mean_tensile_surface_stress_averaged_over_directions_N_per_m": 0.9, "outer_atoms_move_out_from_slab_middle_A": [{"V": -0.4}, {"V": -0.45}], "moment_within_spheres_of_topmost_atoms_μB": [{"V": 2.19}, {"V": 2.23}], "their_moment_within_spheres_in_the_crystal_μB": [{"V": 2.08}, {"V": 2.08}]}, "ground_state": {"method": "r²SCAN", "program": "dft", "energy_above_hull_meV_per_atom": 8, "magnetic_order": "ferrimagnetic", "kind_of_order_is_decided_in_this_method": false}, "notes_on_the_results": {"notes": ["Another cut of this face gives 0.93 J/m², as the mean of its two sides.", "The remaining notes are on the crystal's structure and ground state.", "The magnetic order is undecided, since the lowest states are too close to rank with confidence.", "In its magnetic order, a distortion shifts atoms by up to 0.04 Å, which is averaged out in the structure that is given.", "The ground state's bands, in r²SCAN, touch or overlap only slightly, and that functional can close a real gap."]}, "run_times": {"this_property": ["The learned potential PET-OMat, first guess at the structure, which DFT may not use (15 atoms): 12 s on 4 vCPUs (AMD EPYC).", "The learned potential PET-OMat, screening and relaxations of candidate slabs, 5 runs: from 12 s (at most 96 atoms) to 7.2 min (at most 96 atoms, 16 faces) on 16 vCPUs (AMD EPYC), summing to 14 min.", "r²SCAN relaxation in a fixed cell, 6 runs (spin-polarised, cell with vacuum): from 1.9 min (30 atoms, 36 k-points, 6 steps) to 33 min (105 atoms, 12 k-points, 13 steps) on 16 vCPUs (AMD EPYC), summing to 96 min.", "r²SCAN single point, 10 runs (spin-polarised): from 1.9 min (30 atoms, 72 k-points, cell with vacuum) to 17 min (90 atoms, 36 k-points, cell with vacuum) on 16 vCPUs, summing to 62 min.", "Together these used 46 vCPU-hours.", "These runs were for 6 cuts of its faces together."]}}